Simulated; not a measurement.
{"formula": "ThZnGe2", "space_group": "I4/mmm", "property": "plasma frequency and Fermi velocity", "method": {"name": "r²SCAN", "program": "The DFT code and BoltzTraP2 26.3.1", "known_error": "In our tests on 28 metals, its plasma frequencies missed the measured ones by 13% in the median and were mostly too high, most of all in the magnets Fe and FeSn, at 1.7 and 2.6 times the measured."}, "notes": ["BoltzTraP2 interpolated the bands from 16909 irreducible k-points. The sums over the Fermi surface are at 300 K, without spin–orbit coupling. The plasma frequency is Drude's, unscreened. All electrons are taken to have one mean free path λ, which isn't calculated. Correlations that make electrons heavier are left out."], "structure": {"cell": {"a": 4.052, "c": 20.54}, "sites": [["Th", "4e", 0, 0, 0.1129], ["Zn", "4d", 0, 0.5, 0.25], ["Ge", "4c", 0, 0.5, 0], ["Ge", "4e", 0, 0, 0.3294]], "relaxed_in": "r²SCAN", "starting_structure": "a calculated one from the Alexandria database"}, "values": {"plasma_frequency_eV": 2.68, "rms_fermi_velocity_1e5_m_per_s": 7.02, "resistivity_times_mean_free_path_1e-16_ohm_m2": 52.5, "lowest_plasma_frequency_eV": 1.46, "highest_plasma_frequency_eV": 3.11, "resistivity_times_mean_free_path_along_best_axis_1e-16_ohm_m2": 40.8, "resistivity_times_mean_free_path_along_worst_axis_1e-16_ohm_m2": 122}, "ground_state": {"method": "r²SCAN", "program": "dft", "energy_above_hull_meV_per_atom": 0, "magnetic_order": "none"}, "notes_on_the_results": {"notes": ["The plasma frequency is 3.11 eV in the ab plane and 1.46 along c, with a root mean square of 2.68. On their own k-mesh, these sums have 0.12 states per eV and atom at the Fermi level.", "The resistivity times λ is 40.8 × 10⁻¹⁶ Ω m² in the ab plane and 122 along c, with a harmonic mean of 52.5."]}, "run_times": {"this_property": ["r²SCAN single point with band energies (8 atoms, 256 k-points, bands at 60 k-points): 22 s on 4 vCPUs (Intel Xeon).", "r²SCAN single point with band energies, 20 runs (8 atoms, 256 k-points): from 8 s (bands at 157 k-points) to 64 s (bands at 1,976 k-points) on 16 vCPUs, summing to 12 min.", "BoltzTraP2, band interpolation and Boltzmann transport, 5 runs (8 atoms, 4 bands): from 4 s (60 irreducible k-points) to 33 s (2,044 irreducible k-points) on 4 vCPUs (AMD EPYC), summing to 61 s.", "BoltzTraP2, band interpolation and Boltzmann transport, 2 runs (8 atoms, 4 bands): 2.6 min (5,928 irreducible k-points) and 22 min (16,909 irreducible k-points) on 32 vCPUs (AMD EPYC).", "Together these used 17 vCPU-hours."]}}